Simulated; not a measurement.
{"formula": "VCl2", "space_group": "P-3m1", "property": "altermagnetism and spin splitting", "method": {"name": "r²SCAN+U+rVV10 (U = 1 eV on V)", "program": "dft", "known_error": "Its classing of a given order agreed with a second analysis for all 137 antiferromagnets in our tests, so it is as sure as the calculated order and structure."}, "notes": ["These values belong to the calculated collinear order, which may well not be the real one, and another order would have others.", "The remaining notes are on the crystal's structure and ground state.", "In our tests on five chlorides and bromides, the gap in r²SCAN with a U was up to 1.5 eV too narrow.", "r²SCAN+U+rVV10 can choose the wrong magnetic order, or give one to a crystal that really has none."], "caution": "The crystal's structure or ground state is in some doubt; see the notes after the results.", "values": {"is_altermagnet": false, "largest_spin_moment_within_a_sphere_μB": 2.47}, "structure": {"cell": {"a": 3.585, "c": 5.802}, "sites": [["V", "1a", 0, 0, 0], ["Cl", "2d", "1/3", "2/3", 0.2395]], "relaxed_in": "r²SCAN+U+rVV10 (U = 1 eV on V)", "starting_structure": "a calculated one from the Materials Project"}, "ground_state": {"method": "r²SCAN+U+rVV10", "program": "dft", "energy_above_hull_meV_per_atom": 0, "magnetic_order": "antiferromagnetic"}, "notes_on_the_results": {"notes": ["In the calculated order, spins are opposed in 2/3 of the V–V pairs at 3.58 Å. The real crystal's pattern can be another.", "It isn't an altermagnet, since a translation takes one spin's atoms to the other's, which makes the two spins' bands the same at every k-point. None of the orders that were searched is one.", "The remaining notes are on the crystal's structure and ground state.", "A non-collinear magnetic order, of which none was calculated, is likely to be lower.", "In its magnetic order, a distortion strains the crystal by up to 0.7% and shifts atoms by up to 0.03 Å, which is averaged out in the structure that is given."]}}